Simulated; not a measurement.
{"formula": "Sr2Ca(BO3)2", "space_group": "R-3m", "property": "effective masses", "method": {"name": "r²SCAN without spin–orbit coupling or phonons, as the bare bands' conductivity masses, averaged over each edge's carriers at 300 K", "program": "The DFT code and BoltzTraP2 26.3.1", "known_error": "In our tests against HSE06 with spin–orbit coupling, r²SCAN's mean masses were 8% off for the electrons of 12 semiconductors and 13% off for the holes of nine, which were mostly too light."}, "notes": ["A carrier's mass is the harmonic mean over directions.", "The distance to the next band is the least at one k-point, among the states within 0.1 eV of the edge.", "The remaining notes are on the crystal's structure and ground state.", "The gap in r²SCAN is typically 20 to 30% too narrow, by our tests."], "caution": "The crystal's structure or ground state is in some doubt; see the notes after the results.", "structure": {"cell": {"a": 5.293, "c": 17.506}, "sites": [["Sr", "6c", 0, 0, 0.2103], ["Ca", "3a", 0, 0, 0], ["B", "6c", 0, 0, 0.4224], ["O", "18h", 0.1504, 0.8496, 0.5773]], "relaxed_in": "r²SCAN", "starting_structure": "a calculated one from the Open Quantum Materials Database"}, "values": {"electron_mass_mₑ": 0.55, "electron_masses_by_direction_mₑ": {"in the ab plane": 0.68, "along c": 0.41}, "electron_density_of_states_mass_mₑ": 0.56, "effective_density_of_conduction_states_at_300_K_per_cm3": 1.1e+19, "conduction_bottom_at": "Γ", "distance_to_the_next_conduction_band_eV": 1.47, "hole_mass_mₑ": 1.5, "hole_masses_by_direction_mₑ": {"in the ab plane": 1.1, "along c": 12}, "hole_density_of_states_mass_mₑ": 2.1, "effective_density_of_valence_states_at_300_K_per_cm3": 7.8e+19, "valence_top_at": "Γ", "distance_to_the_next_valence_band_eV": 0.15}, "ground_state": {"method": "r²SCAN", "program": "dft", "energy_above_hull_meV_per_atom": 30, "magnetic_order": "none"}, "notes_on_the_results": {"notes": ["The remaining notes are on the crystal's structure and ground state.", "Another structure of this formula, one from OQMD in space group C2/m, lies 27 meV per atom below the crystal."]}, "run_times": {"this_property": ["r²SCAN single point with band energies, 3 runs (11 atoms, 108 k-points): from 7 s (bands at 113 k-points) to 10 s (bands at 49 k-points) on 4 vCPUs (AMD EPYC), summing to 25 s.", "r²SCAN single point with band energies, 2 runs (11 atoms, 108 k-points, bands at 320 k-points): 8 to 9 s each on 16 vCPUs (AMD EPYC).", "BoltzTraP2, band interpolation and Boltzmann transport (11 atoms, 3 bands, 226 irreducible k-points): 4 s on 4 vCPUs (AMD EPYC).", "Together these used 6.5 vCPU-minutes."]}}